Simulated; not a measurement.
{"what": "One He atom of 8 eV hits bare W(100), along the normal, as an ion from a plasma would", "aimed_at": "point 30 of an evenly scattered sequence", "series": "Other records change one of the energy, the projectile, the angle, the aim and the surface.", "method": "Born–Oppenheimer dynamics on r²SCAN forces from plane-wave PAW DFT in VASP, at a cutoff of 400 eV, with the PAW files W_sv_GW and He_GW, one k-point off Γ, Gaussian smearing of 0.2 eV and no dipole correction. Our script moved the atoms by velocity Verlet, with a varying time step. The slab was relaxed in r²SCAN, to forces of 0.04 eV/Å, and starts at rest, with no thermal or zero-point motion. The He arrives as a neutral atom with 8 eV far from the surface, and stands for an ion that has been neutralised on its way in. The atoms at the slab's back are on weak springs, with friction and a mass of at least 16 daltons, so that they take up the shock as a deep solid would. Atoms over 3.6 Å to the side of the first contact have a weaker friction, which takes up what would have spread sideways, unless the projectile has touched them or they're off their sites. Spin-polarised states are tried as atoms come loose, but only for H and for those with two or more unpaired electrons when free, and not always for fast ones, which can be taken out from 1 Å beyond a bond's length. If a trial's state is lower, and the atom or group that gains the moment is loose, that gets the difference back as motion, having been pulled back by too high a state. Otherwise the difference is lost. Whatever comes clear of the slab is taken out of the cell, and its energy is corrected for the rest of its way by calculating it and the slab apart. The run ends 60 fs after the last atom had 1 eV or was on its way out, or at a limit of time or steps. It goes on for up to 510 fs after the hardest collision while a halogen, or a projectile heavier than He, is driven in and most of the energy is potential, since it may then rebound. If a bond has changed, an atom other than H is over 2 Å from its place, or the slab has gained or lost an atom, it's then relaxed with its back held, which is a sudden quench.", "surface": "The slab was cut from the bulk crystal, with 7 atomic layers. The lowest 2 are held at the bulk's places. The cell is narrower than the usual one, in which the electrons converged too slowly. That should matter little, since He of this energy hardly moves W. For this impact it was thickened by 1.6 Å of its crystal. The cell is W₆₄, over 80 Å², and 11.1 Å thick. Here only 8 atoms count as its back, and the rest are free. In r²SCAN its top layer relaxed into the c(2×2) zigzag, with its atoms 0.28 Å to either side of their ideal places.", "known_errors": "This is one trajectory, and no yield or mean. The first collision changes smoothly with the aim and the energy, but what leaves and what damage stays can change wholly with a shift of a few tenths of an Å, as a real surface's vibrations would bring. The surface is undamaged, where one under a plasma is soon disordered. The electrons stay in their ground state, so an ion's neutralisation energy and any heating of the electrons are left out. Along the part of its path that lies no more than 1 Å outside the slab, Lindhard and Scharff's formula puts the projectile's loss to them at 0.6 eV (7% of its energy), which is only a rough guide for so slow an atom. The usual cells' sizes and frictions were tested with the learned potential NEP89 and a ZBL repulsion, on 780 impacts of Ar at 25 to 75 eV on 13 surfaces, against cells of about 800 to 1,500 atoms, which for the amorphous ones were wider but no deeper. The projectile's fate was the same in 97%, and the energy that it kept differed by a mean 0.4% of the impact's. Where either cell lost an atom off its top, both lost as many in about 70%. The counts of broken bonds differed by 28% of their mean. In r²SCAN this method passed our check against measured scattering and trapping of noble gases on Pt and W, which doesn't test damage or sputtering. For Xe of 4 to 14 eV on Pt(111), the 89 of 96 trajectories that left at the measured angles lost a mean 47% of their energy, against 53% measured at 800 K (Rettner, Barker and Bethune, Phys. Rev. Lett. 67, 2183 (1991), read off a later replot). Their mean error was 11% of the loss, and 34% of its larger changes, of which 94% had the right sign. That met the mark that we had set beforehand. Of He atoms of 8, 15 and 25 eV on W(100), in a narrower cell of 64 atoms with the c(2×2) reconstruction, 0 of 32, 4 of 32, 9 of 32 weren't reflected, which a thin slab and a short run overstate, against 1%, 6%, 20% measured (van Gorkum and Kornelsen, Radiat. Eff. 52, 25 (1980)). That met the mark that we had set beforehand.", "depths": "Depths count down from the host's top, which is the highest atom of its own elements in the slab at rest, outside any loose molecule, and are negative above that. Bonds are judged by distance.", "first_atoms_near_the_line_of_flight_in_r²SCAN": [{"atom": "W", "depth_Å": 0.0, "off_the_line_by_Å": 1.86, "bonded_to": "9 W", "its_shortest_bond_Å": 2.49, "Bader_charge_e": -0.11}, {"atom": "W", "depth_Å": 0.0, "off_the_line_by_Å": 1.91, "bonded_to": "9 W", "its_shortest_bond_Å": 2.49, "Bader_charge_e": -0.11}, {"atom": "W", "depth_Å": 1.5, "off_the_line_by_Å": 0.93, "bonded_to": "13 W", "its_shortest_bond_Å": 2.49, "Bader_charge_e": 0.07}, {"atom": "W", "depth_Å": 3.1, "off_the_line_by_Å": 1.67, "bonded_to": "14 W", "its_shortest_bond_Å": 2.72, "Bader_charge_e": 0.02}], "outcome_in_r²SCAN": "The He is reflected, and keeps 6.73 eV (84.1% of its energy). Nothing else leaves within 127 fs. No bond is left broken or new.", "the_trajectory_in_r²SCAN": {"fs": 127, "steps": 86, "the_projectile's_greatest_depth_Å": 0.7, "its_closest_approaches_Å": {"W": 1.47}, "what_came_clear": [{"what": "He", "through": "the top", "clear_after_fs": 63, "kinetic_energy_far_away_eV": 6.73, "degrees_from_the_normal": 12, "turned_by_degrees": 168, "cost_of_the_rest_of_its_way_when_taken_out_eV": -0.01}], "greatest_kinetic_energy_of_one_of_the_slab's_atoms_eV": {"W": {"in_the_trajectory": 0.3, "from_a_head-on_collision_of_two_free_atoms": 0.67}}, "where_the_energy_is_at_the_end_eV": {"the_motion_of_all_that_left": 6.73, "the_motion_of_all_that_stayed": 0.65, "potential_energy": 0.5, "taken_up_by_friction": 0.06, "lost_by_the_total's_error": 0.06}, "some_steps": {"columns": ["fs", "the projectile's depth, Å", "its kinetic energy, eV", "its nearest atom, Å", "the slab's kinetic energy, eV", "the potential energy, eV"], "rows": [[0.7, -2.97, 7.94, "W 3.51", 0.0, 0.06], [4.0, -2.32, 7.78, "W 2.98", 0.0, 0.22], [7.4, -1.67, 7.4, "W 2.51", 0.0, 0.6], [10.9, -1.03, 6.63, "W 2.13", 0.0, 1.37], [14.7, -0.38, 5.1, "W 1.89", 0.01, 2.89], [19.3, 0.25, 2.84, "W 1.62", 0.04, 5.13], [22.8, 0.57, 1.31, "W 1.47", 0.14, 6.58], [26.6, 0.69, 1.72, "W 1.65", 0.3, 5.98], [41.2, -0.09, 3.59, "W 1.78", 0.87, 3.56], [49.7, -1.38, 6.16, "W 2.22", 0.83, 1.02], [53.4, -2.02, 6.53, "W 2.59", 0.74, 0.72], [60.7, -3.29, 6.72, "W 3.57", 0.55, 0.69], [103.2, null, null, null, 0.36, 0.81]]}}, "the_hardest_collision": {"about": "The step with the greatest force on the projectile, before anything had left. Its potential energy counts from the slab at rest and the projectile far away, and is a single point in each method on r²SCAN's structures. ", "fs": 22.8, "depth_Å": 0.57, "nearest_atom": "W", "distance_Å": 1.47, "r²SCAN_force_eV_per_Å": 9.5, "the_projectile's_kinetic_energy_eV": 1.31, "potential_energy_eV": {"r²SCAN": 6.58, "r²SCAN+rVV10": 6.52, "PBEsol": 6.2, "RPBE": 7.03}, "the_methods'_spread": "0.83 eV, which is 10% of the impact's energy"}, "starting_structure": {"about": "36 atoms at and beneath the first contact, relaxed in r²SCAN. All places are in Cartesian Å, with x and y from the aim, and z from the host's top. The line of flight crosses x = y = 0 at z = 2.00.", "cell": [[0.0, 8.942, 0.0], [-8.942, -4.471, 0.0], [0.0, 0.0, 25.1]], "atoms": ["W -1.58 -0.99 0.00", "W 0.63 1.80 0.00", "W 0.63 -2.67 0.00", "W 2.89 -0.99 0.00", "W -1.58 3.48 0.00", "W -3.84 1.80 0.00", "W 2.89 3.48 0.00", "W -3.84 -2.67 0.00", "W 0.64 -0.67 -1.50", "W -1.59 1.48 -1.50", "W 2.88 1.49 -1.50", "W -1.59 -2.99 -1.50", "W 0.64 3.80 -1.50", "W -3.83 -0.67 -1.50", "W 2.88 -2.99 -1.50", "W 5.11 -0.67 -1.50", "W 0.65 1.54 -3.10", "W -1.59 -0.73 -3.10", "W 2.88 -0.72 -3.10", "W 0.65 -2.93 -3.10", "W -1.59 3.74 -3.10", "W -3.82 1.54 -3.10", "W 2.89 3.75 -3.10", "W -3.82 -2.93 -3.10", "W 0.65 -0.71 -4.66", "W -1.58 1.53 -4.66", "W 2.89 1.53 -4.66", "W -1.58 -2.94 -4.66", "W 0.65 3.76 -4.66", "W -3.82 -0.71 -4.66", "W 2.89 -2.94 -4.66", "W 5.12 -0.71 -4.66", "W 0.66 1.53 -6.27", "W -1.58 -0.71 -6.27", "W 2.89 -0.71 -6.27", "W 0.66 -2.94 -6.27"]}, "run_times": ["r²SCAN relaxation in VASP, 3 runs (64 atoms): 2,251 to 3,655 s each on 32 vCPUs (AMD EPYC).", "single points of a free atom or molecule in VASP, in several spin states (r²SCAN) (1 atoms): 33 s on 16 vCPUs (AMD EPYC).", "a leg of a r²SCAN trajectory in VASP (65 atoms): 6,061 s on 32 vCPUs (AMD EPYC).", "single points in VASP (r²SCAN, r²SCAN+rVV10, PBEsol, RPBE), 2 runs (64 to 65 atoms): 563 to 1,292 s each on 32 vCPUs (Intel Xeon).", "single points of a free atom or molecule in VASP, in several spin states (r²SCAN, r²SCAN+rVV10, PBEsol, RPBE) (1 atoms): 79 s on 16 vCPUs (AMD EPYC).", "r²SCAN single point in VASP, with Bader's charges by critic2 (64 atoms): 726 s on 32 vCPUs (Intel Xeon)."]}